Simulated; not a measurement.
{"formula": "Co7Ge4", "space_group": "P-6m2", "property": "magnetocrystalline anisotropy and orbital moments", "method": {"name": "r²SCAN with spin–orbit coupling, in the projected form, by second variation, summed by tetrahedra, without the spins' canting", "program": "dft", "known_error": "On 20 ferromagnetic metals in our tests, given their measured structures and orders, it had the measured easy direction for 16 and the anisotropy constant within a factor of two for 10, but another order can reverse its sign. r²SCAN has no unique form for spins that can tilt. On 60 random magnets with small cells, in the DFT code but with smearing, older PAW data and coarser k-meshes, the spin–orbit part in its multicollinear form, which we trust less, differed from the projected form's by a median of 21%, and had the other sign for 6."}, "notes": ["The anisotropy is for 0 K, and includes the dipolar energy. We haven't tested the orbital moments against measurements.", "The remaining notes are on the crystal's structure and ground state.", "r²SCAN puts the magnetic metals Cr, Fe and Co too low in energy beside many of their compounds, so one that has been made can seem unstable, most of all where that element is among its competing phases.", "r²SCAN can give a metal moments that are too large, or that the real one lacks, and can choose the wrong order."], "caution": "The crystal's structure or ground state is in some doubt; see the notes after the results.", "structure": {"cell": {"a": 3.963, "c": 9.906}, "sites": [["Co", "1a", 0, 0, 0], ["Co", "2h", "1/3", "2/3", 0.1284], ["Co", "2h", "1/3", "2/3", 0.3818], ["Co", "2i", "2/3", "1/3", 0.2651], ["Ge", "1e", "2/3", "1/3", 0], ["Ge", "1f", "2/3", "1/3", 0.5], ["Ge", "2g", 0, 0, 0.242]], "relaxed_in": "r²SCAN", "starting_structure": "a calculated one from the Alexandria database"}, "values": {"anisotropy_constant_MJ_per_m3": 0.61, "anisotropy_energy_meV_per_magnetic_atom": 0.13, "easy_axis": "c", "hard_axis": "[120]", "direction_is_clear_of_the_k_point_error": true, "orbital_moments_μB": {"spins along c": {"Co1": -0.001, "Co2": 0.068, "Co3": 0.089, "Co4": -0.001}, "spins along a": {"Co1": 0.013, "Co2": 0.062, "Co3": 0.072, "Co4": 0.015}}}, "ground_state": {"method": "r²SCAN", "program": "dft", "energy_above_hull_meV_per_atom": 115, "magnetic_order": "antiferromagnetic", "kind_of_order_is_decided_in_this_method": false}, "notes_on_the_results": {"notes": ["In the calculated order, spins are parallel out to 2.54 Å, and opposed in 2/3 of the Co2–Co2 pairs at 3.96 Å and in 2/3 of the Co3–Co3 pairs at 3.96 Å. That leaves out the Co atoms with smaller moments. An element's sites are numbered as they come in the structure. The real crystal's pattern can be another.", "Spin–orbit coupling is added to the collinear state by second variation. In r²SCAN the spin moments within atomic spheres are Co1 ±0.21, Co2 ±1.37, Co3 ±1.87, Co4 ±0.20 μB.", "The easiest direction is c. Spins along a cost 0.129 meV per magnetic atom more, and along [120], the hardest, 0.151. The barrier between the first two is K = 0.61 MJ/m³, to within about 0.02 from the k-points and how they are summed. The order has less symmetry than the crystal, and this is for the domain whose spins are reversed by the shortest step along [110] and kept by that along a.", "In meV per magnetic atom, the energy along a less that along c is made of +0.112 from spin–orbit coupling in second variation with smearing, −0.001 from removing the smearing and +0.019 from the dipolar fields between the atoms (without a sample's shape). Half the change in each element's spin–orbit energy is Co +0.093, Ge +0.014. That splits what two elements cause together equally between them, and would add up to the first part if second order were exact.", "Orbital moments are means over a site's atoms, projected on orthogonalised (Löwdin) atomic orbitals, in second variation, and positive where parallel to the atom's spin.", "The dipolar part is summed over the spin density of the run without spin–orbit coupling. It leaves out each atom's field on itself, taking an atom to be all the points that lie nearest to it. With touching spheres as the atoms, it would be +0.018 meV per magnetic atom, in place of +0.019.", "In its projected form, r²SCAN sees the spin density only along the direction that is being tested, so a tilt of the spins away from that direction has no exchange field. Symmetry lets the spins cant when they lie along some of these directions. The projected form leaves out the energy of that canting, which can exceed the whole anisotropy, and reverse its sign.", "The finest k-mesh has 1,152 points. The directions' energies are summed on it by tetrahedra, which have no smearing but converge more slowly with the k-mesh. The density, the spin and orbital moments and the elements' shares have a Gaussian smearing of 0.1 eV. The PAW data and the cutoff, of 561 eV, are the defaults of the DFT code.", "The remaining notes are on the crystal's structure and ground state.", "The magnetic order is undecided, since the lowest states are too close to rank with confidence.", "In its magnetic order, a distortion strains the crystal by up to 0.8% and shifts atoms by up to 0.03 Å, which is averaged out in the structure that is given."]}, "run_times": {"this_property": ["r²SCAN single point (22 atoms, 144 k-points, spin-polarised): 2.7 min on 8 vCPUs (Intel Xeon).", "NumPy and SciPy, dipolar sum over the spin density: 15 s on 8 vCPUs (Intel Xeon).", "r²SCAN single point with force-theorem magnetic anisotropy, continued from the converged state (22 atoms, 144 k-points, 1,152-point k-mesh for the non-self-consistent bands, spin-polarised): 35 min on 8 vCPUs (Intel Xeon).", "Together these used 5.1 vCPU-hours."]}}